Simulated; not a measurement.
{"formula": "Sr2Ta2O7", "space_group": "Fd-3m", "property": "dielectric response", "method": {"name": "r²SCAN perturbation theory, at 0 K", "program": "dft", "known_error": "In our tests against measurements, in r²SCAN, electronic permittivities under 5, in transition metals' compounds, were typically 10% off (4 crystals), and static ones over 40 were from 6 to 130% too high, the largest worst (8, mostly measured at room temperature)."}, "notes": ["The indices and the reflectance, at normal incidence, hold well below the gap and above the vibrations, and the polarisability is by Clausius and Mossotti's relation.", "Tensors have x along a and y in the plane of a and b, and a Born tensor is that of the atom at its site's listed position, with a row for each direction of the field. An element's sites are numbered in the structure's order.", "The listed frequencies are harmonic, at Γ and transverse, with each degenerate set given once. Stability away from Γ wasn't calculated.", "The values leave out spin–orbit coupling.", "The remaining notes are on the crystal's structure and ground state.", "The gap in r²SCAN is typically 20 to 30% too narrow, by our tests."], "caution": "The crystal's structure or ground state is in some doubt; see the notes after the results.", "structure": {"origin_choice": 2, "cell": {"a": 10.64}, "sites": [["Sr", "16c", 0, 0, 0], ["Ta", "16d", 0.5, 0.5, 0.5], ["O", "8a", 0.125, 0.125, 0.125], ["O", "48f", 0.4378, 0.125, 0.125]], "relaxed_in": "r²SCAN", "starting_structure": "a guess, made by putting other elements into another crystal's structure, and relaxing or resizing it with learned potentials"}, "values": {"static_permittivity": 94.5, "electronic_permittivity": 4.53, "ionic_permittivity": 90.0, "refractive_index": 2.13, "principal_refractive_indices": [2.127, 2.127, 2.127], "birefringence": 0.0, "reflectance_below_the_gap": 0.13, "electronic_polarisability_Å3_per_formula_unit": 19.4, "static_permittivity_tensor": [[94.5, 0, 0], [0, 94.5, 0], [0, 0, 94.5]], "electronic_permittivity_tensor": [[4.53, 0, 0], [0, 4.53, 0], [0, 0, 4.53]], "born_charges_e": [{"site": "Sr", "mean": 2.48, "tensor": [[2.48, 0.22, 0.22], [0.22, 2.48, 0.22], [0.22, 0.22, 2.48]]}, {"site": "Ta", "mean": 7.73, "tensor": [[7.73, 0.82, 0.82], [0.82, 7.73, 0.82], [0.82, 0.82, 7.73]]}, {"site": "O1", "mean": -2.48}, {"site": "O2", "mean": -2.99, "tensor": [[-1.89, 0, 0], [0, -3.54, -2.14], [0, -2.14, -3.54]]}], "infrared_active_frequencies_cm-1": [66, 132, 148, 294, 327, 390, 506], "permittivity_that_each_adds": [53.5, 0.29, 26.0, 7.57, 1.29, 0.16, 1.22], "other_optical_frequencies_cm-1": [51, 86, 99, 174, 241, 267, 274, 280, 325, 356, 401, 402, 425, 496, 514, 523, 606, 865], "highest_polar_longitudinal_frequency_cm-1": 731}, "ground_state": {"method": "r²SCAN", "program": "dft", "energy_above_hull_meV_per_atom": 56, "magnetic_order": "none"}, "notes_on_the_results": {"notes": ["Of the 90.0 that the ions add to the mean permittivity, 53.5 comes from the vibration at 66 cm⁻¹ (kinetic energy 52% Ta, 36% Sr and 12% O), 26.0 from that at 148 cm⁻¹ (47% O, 32% Sr and 21% Ta) and 7.57 from that at 294 cm⁻¹ (53% Ta and 42% O). The polar vibrations' mean frequency, weighted by what each adds and taken over inverse squares, is 81 cm⁻¹.", "The lowest optical vibration's kinetic energy is 90% Ta, and the highest one's 100% O.", "The structure's symmetry forbids piezoelectricity.", "The remaining notes are on the crystal's structure and ground state.", "The crystal lies 56 meV per atom above another structure of this formula, one from the Materials Project in space group Cmc2_1."]}, "run_times": {"this_property": ["r²SCAN DFPT Γ-point phonons, permittivity and Born charges with their ground state (22 atoms, 4×4×4 k-mesh, further k-points of its own for the field's response): 85 s on 16 vCPUs (Intel Xeon)."]}}